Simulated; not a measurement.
{"material": "amorphous Ti₈₀Nb₂₀ oxide", "nominal_atomic_percent": {"Nb": 6.45, "O": 67.74, "Ti": 25.81}, "how_its_cells_were_made": "The learned potential PET-MAD-S 1.6 cooled 6 melts of about 98 atoms (starting temperature 2800 to 3300 K) at 62 to 73 K/ps, with its pressure corrected to DFT's, to 45% of their starting temperature, and then to 300 K in a few ps. VASP, in r²SCAN+rVV10 without spin, then relaxed each glass's atoms and volume at 0 K. Springs kept the hot anions from pairing. So fast a quench leaves more disorder than a real glass has, and the composition may really crystallise or unmix.", "cell": "Number 2 of 5. One cell's values scatter about the glass's.", "atoms_in_the_cell": {"Nb": 6, "O": 65, "Ti": 25}, "structure": {"method": "A learned potential's quench, last relaxed in r²SCAN+rVV10 by our DFT code.", "cubic_cell_side_angstrom": 10.24, "positions_angstrom": {"Nb": [[5.09, 6.77, 5.24], [2.46, 9.48, 4.15], [1.62, 3.31, 4.99], [5.22, 0.32, 5.02], [5.8, 8.04, 8.62], [8.19, 3.46, 7.81]], "O": [[8.24, 2.58, 9.79], [6.84, 9.94, 8.83], [0.82, 10.22, 4.88], [1.82, 10.0, 7.92], [8.89, 4.07, 3.66], [9.17, 6.71, 2.23], [8.11, 4.72, 1.24], [3.49, 3.39, 4.76], [6.23, 2.74, 7.68], [6.84, 7.33, 4.96], [8.38, 9.73, 0.63], [7.86, 5.16, 8.33], [8.48, 1.61, 2.54], [2.0, 6.4, 7.41], [9.57, 6.69, 6.85], [4.03, 1.82, 2.08], [1.22, 5.73, 1.74], [3.35, 0.85, 4.46], [1.14, 2.07, 6.3], [5.59, 3.75, 0.2], [3.39, 6.78, 1.21], [0.09, 0.72, 9.99], [3.76, 4.49, 2.31], [6.35, 0.17, 3.64], [1.24, 10.01, 2.59], [4.55, 7.26, 7.03], [2.36, 7.97, 9.29], [4.45, 9.36, 8.04], [5.08, 6.38, 9.26], [0.93, 2.38, 3.54], [7.27, 7.68, 7.49], [1.14, 5.02, 3.93], [4.58, 1.37, 9.44], [9.01, 1.34, 7.77], [9.99, 7.34, 4.56], [6.4, 0.18, 6.4], [6.32, 1.1, 1.12], [8.99, 1.44, 4.9], [2.67, 0.25, 0.05], [3.01, 6.06, 5.01], [4.56, 6.81, 3.42], [5.5, 4.96, 5.73], [4.32, 8.84, 4.97], [3.92, 9.41, 2.38], [6.76, 8.24, 2.19], [9.01, 9.36, 6.25], [0.92, 4.63, 6.28], [3.35, 3.94, 7.3], [5.7, 2.38, 4.89], [8.08, 3.49, 5.99], [9.71, 8.71, 8.8], [0.06, 6.12, 9.49], [2.66, 5.09, 9.67], [1.88, 2.57, 9.03], [6.44, 3.31, 2.79], [0.73, 8.19, 0.9], [10.1, 3.75, 8.36], [5.78, 6.07, 1.42], [4.14, 1.44, 6.93], [5.12, 8.87, 0.23], [7.53, 7.31, 9.92], [9.06, 9.4, 3.15], [1.91, 7.7, 3.34], [1.99, 8.32, 5.86], [0.19, 3.42, 1.12]], "Ti": [[7.78, 2.79, 4.16], [0.1, 8.11, 2.74], [4.59, 3.08, 3.17], [2.73, 5.93, 3.05], [2.86, 8.19, 7.48], [1.23, 9.41, 9.83], [4.46, 5.27, 0.32], [8.55, 7.75, 5.73], [4.4, 0.43, 0.91], [4.85, 3.38, 6.36], [7.5, 10.12, 2.1], [7.5, 6.64, 1.34], [1.63, 6.54, 0.14], [6.99, 2.96, 0.94], [9.76, 4.8, 2.19], [8.7, 10.15, 9.14], [5.72, 0.94, 8.0], [4.88, 7.92, 1.83], [1.23, 6.42, 5.57], [0.05, 2.58, 9.82], [1.82, 4.52, 8.01], [9.94, 0.73, 6.26], [10.12, 0.84, 3.32], [8.88, 6.79, 8.56], [2.91, 1.19, 8.48]]}}, "density": {"method": "The volume that VASP's r²SCAN+rVV10 gave after the learned potential's quench.", "known_error": "It was 4% from the measured density (root mean square) in 45 oxide glasses and dense films.", "g_per_cm3": 4.32}, "thermal_conductivity": {"method": "Calculated by the harmonic theory of Allen and Feldman, in r²SCAN+rVV10 without spin, by our plane-wave PAW DFT code. That relaxed the cell's atoms again at its volume, to 0.003 eV/Å, and found its force constants by perturbation theory, at 500 eV and Γ. They were interpolated to 4×4×4 wavevectors, with the long-ranged forces of the Born charges. A mode's diffusivity sums its couplings to the others by the heat flux, and we gave that sum's delta function a Gaussian's standard deviation of 1.3 meV, which is four spacings of the lower half of the modes. The modes have Bose–Einstein statistics, and the structure is frozen at every temperature. Anharmonicity, the long free paths of sound waves, any electrons' heat and a film's interfaces are left out.", "known_error": "It usually reads low, and it failed its check on films. For about 55 bulk oxide glasses at room temperature, it gave a median 0.8 of the measured value, and 0.65 to 1.1 for eight in ten. About a quarter of those were measured as diffusivities, which we multiplied by our own heat capacities. For 19 oxide and nitride films the median was 0.8 too, but that range was 0.5 to 1.6, and it predicted the changes between one laboratory's films no better than assuming none. In–Zn and In–Ga–Zn oxides read 0.45 to 0.75, and no oxide of Hf or Zr could be checked. Other temperatures are nearly unchecked, and the cold values can be much lower still, as Si₃N₄'s was at 100 K.", "at_300_k_w_per_m_k": 1.23, "along_x_y_and_z_at_300_k_w_per_m_k": [1.21, 1.2, 1.28], "by_temperature_w_per_m_k": {"100 K": 0.547, "150 K": 0.807, "200 K": 0.998, "250 K": 1.13, "300 K": 1.23, "400 K": 1.35, "500 K": 1.42, "600 K": 1.47}}, "dielectric_response": {"method": "Perturbation theory in r²SCAN+rVV10 by our DFT code, on a shifted 2×2×2 mesh, with the ions' part from the harmonic modes at Γ. One soft mode can dominate that part in a cell.", "known_error": "These weren't themselves checked against measurements. In 356 oxide cells both constants were a median 2% above those of a method in VASP, whose static constant erred by about 25% against measured oxides. That one was 1.6 to 1.8 times too high for five of nine films with much La or Zr, and only 0.4 to 0.6 of the four highest measured constants, those of Nb₂O₅, SrTa₂O₆, LaLuO₃ and a bismuth borate.", "electronic_dielectric_constant": 5.91, "static_dielectric_constant": 39.9, "mean_born_charges_e": {"Nb": 6.39, "O": -2.75, "Ti": 5.6}}, "notes_on_the_results": {"remarks": ["One melt gave no relaxation. The relaxation stalled."]}, "run_times": ["r²SCAN+rVV10 relaxation, perturbation theory with a field and Allen–Feldman sums in our DFT code (96 atoms): 397 s on 16 vCPUs (AMD EPYC)."]}